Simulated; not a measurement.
{"material": "amorphous C₃₉B₃₇N₂₄ at 2.550 g/cm³", "family": "covalent amorphous films", "design": {"base": "C", "second": "B", "second_percent": 37, "third": "N", "third_percent": 24, "fourth": null, "fourth_percent": 0, "packing": 75}, "nominal_atomic_percent": {"B": 37.0, "C": 39.0, "N": 24.0}, "method": "One cell of this glass, which learned potentials quenched from the melt and DFT then relaxed. One cell's values scatter about the glass's. Springs hindered gas molecules from forming while it was hot, and where there is Si they also hinder any O from bonding to C or H. The density is an input. So fast a quench leaves far more dangling bonds than a real film has, and the composition may really crystallise or unmix. VASP then calculated the cells in r²SCAN+rVV10 at one k-point, without spin. A cell counts as relaxed if no force is over 0.15 eV/Å. A learned potential proposes how the ions follow a strain or a field, and directions in which it slides are pinned. That can leave one cell's modulus a fifth too high. The moduli are Voigt's averages, an upper bound. Neighbours are counted within 0.4 Å of the sum of their covalent radii but not across four-membered rings, and their means are over the atoms other than hydrogen. The mean bond length averages each kind of bond's median, and leaves out bonds to hydrogen. The formation energy is from the elements' crystals and molecules, whose runs had their own cutoff and k-meshes, with no correction. The electrons' responses are plain r²SCAN's. The spectrum is of independent electrons on a finer mesh, with the empty bands raised by HSE06's shift. The index is at 633 nm, from ε∞ in a finite field, with that spectrum's dispersion. A defect's absorption can pull a cell's index below √ε∞.", "check_against_measurements": {"summary": "Against measurements on deposited films, at their measured densities, this method's mean error, and its root-mean-square error in a change, were: Young's modulus 15% high and 31% (9 cases, and 4 with no value); index 31% high and 76% (10 cases, and 7 with no value); dielectric constant κ 4% low and 23% (13 cases, and 1 with no value). Over amorphous materials of all sorts, they were 1% high and 2% for 50 bond lengths, and 1% high and 13% for 53 coordination numbers. The index did no better than predicting no change. No formation energy or thermal conductivity was compared.", "properties": {"Young's modulus": {"bar": "missed, with an error in a change of 31%, against a bar of 22% and 143% for predicting no change", "least_change_taken_as_resolved": "37%"}, "dielectric constant κ": {"bar": "missed, with an error in a change of 23%, against a bar of 15% and 40% for predicting no change", "least_change_taken_as_resolved": "27%"}, "mean bond length": {"bar": "missed, with an error in a change of 2.7% among films, against a bar of 2% and 22% for predicting no change", "least_change_taken_as_resolved": "4%"}, "mean coordination number": {"bar": "missed, with an error in a change of 13% (15% among films), against a bar of 10% and 69% for predicting no change", "least_change_taken_as_resolved": "17%"}}, "failed": {"refractive index": "an error in a change of 76%, against a bar of 3.5% and 18% for predicting no change"}}, "atoms_in_the_cell": {"B": 38, "C": 40, "N": 24}, "density_g_per_cm3": 2.55, "youngs_modulus_gpa": 311.008, "mean_coordination": 3.275, "mean_bond_length_angstrom": 1.497, "formation_energy_ev_per_atom": -0.128, "pressure_gpa": 7.802, "bulk_modulus_gpa": 225.0, "shear_modulus_gpa": 122.481, "hse06_gap_between_levels_at_gamma_ev": 0.64, "failures": ["It gave no response to a field. Its gap in r²SCAN is under 0.25 eV, which is too narrow for a finite field."], "structure_from_the_learned_potential": {"cubic_cell_side_angstrom": 9.28, "positions_angstrom": {"B": [[2.952, 2.869, 2.27], [7.91, 4.464, 8.981], [3.003, 1.904, 6.152], [5.0, 7.241, 4.125], [4.61, 0.532, 0.201], [3.187, 8.477, 6.866], [3.57, 5.393, 1.338], [5.969, 5.161, 7.718], [8.537, 2.06, 3.457], [1.303, 5.554, 1.475], [0.649, 9.096, 7.962], [2.086, 9.235, 0.655], [8.459, 0.256, 6.814], [1.359, 5.526, 5.021], [7.229, 2.136, 1.491], [6.97, 1.365, 8.418], [2.558, 4.067, 5.225], [3.683, 3.825, 8.182], [5.661, 3.859, 0.425], [1.314, 7.973, 2.273], [7.089, 4.04, 4.865], [2.628, 1.778, 8.534], [0.05, 6.069, 7.734], [8.596, 4.15, 1.988], [8.964, 3.848, 5.371], [7.098, 6.222, 1.021], [7.062, 2.115, 6.058], [3.882, 7.894, 1.717], [3.469, 6.716, 5.352], [3.537, 9.134, 4.702], [9.188, 6.575, 3.366], [4.938, 1.844, 7.376], [5.518, 4.671, 3.205], [4.913, 3.195, 5.262], [0.027, 1.585, 0.097], [6.414, 8.399, 1.881], [8.355, 8.788, 4.424], [8.408, 6.414, 5.554]], "C": [[0.814, 4.254, 2.111], [9.203, 4.581, 8.187], [0.509, 0.123, 0.339], [1.143, 2.367, 8.607], [5.761, 2.157, 1.968], [2.933, 0.781, 3.632], [7.671, 6.899, 3.387], [6.075, 7.515, 5.18], [1.45, 0.909, 3.833], [2.4, 5.507, 0.331], [1.484, 1.57, 6.238], [7.811, 8.112, 8.962], [5.701, 7.292, 6.49], [6.683, 6.606, 7.497], [3.914, 3.87, 1.58], [3.532, 1.522, 2.682], [8.535, 8.723, 0.781], [8.193, 6.877, 7.067], [1.045, 3.821, 8.333], [0.821, 2.159, 3.326], [7.447, 7.44, 4.681], [1.494, 3.126, 2.595], [5.296, 6.254, 2.92], [6.641, 6.879, 2.372], [3.817, 6.111, 7.564], [2.491, 5.945, 8.13], [1.427, 6.804, 7.723], [5.431, 3.674, 2.024], [0.635, 9.164, 3.068], [4.211, 7.24, 6.813], [0.913, 0.843, 5.228], [2.304, 4.508, 8.456], [8.497, 0.326, 3.079], [0.979, 1.347, 7.498], [6.886, 7.067, 8.99], [8.402, 8.275, 7.651], [7.821, 9.038, 1.907], [1.771, 8.109, 7.43], [4.839, 1.165, 2.159], [5.016, 9.011, 1.586]], "N": [[5.646, 2.37, 6.212], [0.4, 6.5, 4.706], [7.916, 2.724, 4.962], [2.806, 5.504, 5.083], [3.627, 7.718, 4.343], [3.148, 0.693, 9.273], [2.515, 8.222, 1.514], [7.896, 5.05, 1.051], [8.006, 2.924, 2.39], [4.537, 4.986, 7.554], [0.8, 6.668, 2.221], [7.819, 1.858, 0.193], [5.529, 1.107, 8.473], [4.332, 3.571, 0.194], [3.488, 3.017, 5.227], [4.249, 6.487, 1.912], [3.537, 0.378, 6.023], [6.554, 4.19, 8.583], [8.009, 4.929, 5.41], [9.076, 0.149, 5.481], [5.695, 4.138, 4.534], [1.076, 4.119, 5.309], [3.557, 2.386, 7.542], [7.597, 1.359, 7.106]]}}, "structure_relaxed_by_dft": {"cubic_cell_side_angstrom": 9.28, "positions_angstrom": {"B": [[2.923, 2.799, 2.228], [7.877, 4.406, 8.986], [3.009, 1.924, 6.144], [5.005, 7.204, 4.096], [4.629, 0.55, 0.218], [3.201, 8.507, 6.916], [3.555, 5.344, 1.339], [5.985, 5.159, 7.685], [8.529, 2.056, 3.49], [1.29, 5.529, 1.466], [0.627, 9.071, 7.992], [2.09, 9.267, 0.651], [8.521, 0.311, 6.857], [1.372, 5.555, 4.993], [7.217, 2.145, 1.494], [6.972, 1.385, 8.435], [2.569, 4.073, 5.213], [3.675, 3.834, 8.146], [5.636, 3.828, 0.379], [1.314, 7.954, 2.212], [7.101, 4.033, 4.859], [2.663, 1.827, 8.552], [0.058, 6.088, 7.801], [8.566, 4.161, 2.051], [8.979, 3.856, 5.376], [7.105, 6.195, 1.004], [7.082, 2.127, 6.081], [3.881, 7.861, 1.685], [3.444, 6.743, 5.353], [3.55, 9.133, 4.715], [9.198, 6.552, 3.325], [4.958, 1.857, 7.378], [5.507, 4.633, 3.15], [4.927, 3.187, 5.242], [0.018, 1.617, 0.11], [6.421, 8.36, 1.877], [8.343, 8.771, 4.477], [8.393, 6.416, 5.531]], "C": [[0.796, 4.261, 2.182], [9.181, 4.597, 8.237], [0.512, 0.16, 0.354], [1.121, 2.361, 8.561], [5.741, 2.13, 1.954], [2.929, 0.746, 3.626], [7.662, 6.9, 3.37], [6.064, 7.536, 5.153], [1.458, 0.861, 3.826], [2.386, 5.453, 0.331], [1.479, 1.585, 6.217], [7.819, 8.121, 8.971], [5.7, 7.305, 6.47], [6.685, 6.616, 7.476], [3.891, 3.825, 1.571], [3.524, 1.465, 2.657], [8.531, 8.724, 0.797], [8.211, 6.863, 7.066], [1.016, 3.832, 8.301], [0.821, 2.137, 3.35], [7.44, 7.452, 4.673], [1.484, 3.104, 2.612], [5.284, 6.21, 2.897], [6.627, 6.812, 2.376], [3.829, 6.113, 7.559], [2.509, 5.947, 8.136], [1.441, 6.829, 7.78], [5.402, 3.612, 1.993], [0.636, 9.175, 3.03], [4.212, 7.272, 6.823], [0.931, 0.817, 5.211], [2.295, 4.499, 8.416], [8.498, 0.284, 3.093], [0.887, 1.371, 7.425], [6.878, 7.086, 8.985], [8.435, 8.289, 7.665], [7.807, 9.016, 1.929], [1.78, 8.138, 7.49], [4.847, 1.12, 2.16], [5.027, 8.958, 1.553]], "N": [[5.665, 2.38, 6.21], [0.406, 6.529, 4.676], [7.952, 2.715, 4.984], [2.825, 5.517, 5.081], [3.666, 7.729, 4.336], [3.154, 0.743, 0.009], [2.517, 8.231, 1.491], [7.864, 5.005, 1.051], [7.971, 2.918, 2.437], [4.542, 4.992, 7.51], [0.778, 6.669, 2.166], [7.828, 1.887, 0.219], [5.539, 1.119, 8.481], [4.31, 3.565, 0.156], [3.492, 3.018, 5.199], [4.241, 6.449, 1.874], [3.532, 0.379, 6.033], [6.531, 4.174, 8.551], [8.005, 4.93, 5.416], [9.081, 0.155, 5.487], [5.718, 4.104, 4.481], [1.084, 4.157, 5.313], [3.566, 2.385, 7.519], [7.61, 1.385, 7.131]]}}, "run_times": ["melt and quenches on learned NEPs in LAMMPS, and an anneal on PET-MAD-S 1.6, 6 runs (98 to 102 atoms): 2,907 to 8,451 s each on 4 vCPUs (AMD EPYC, Intel Xeon).", "r²SCAN+rVV10 relaxation in VASP, 5 runs (98 to 102 atoms): 489 to 882 s each on 16 vCPUs (AMD EPYC).", "r²SCAN response to a field in VASP (98 atoms): 1,289 s on 16 vCPUs (AMD EPYC).", "r²SCAN+rVV10 force constants in VASP (98 atoms): 905 s on 16 vCPUs (AMD EPYC).", "r²SCAN+rVV10 elastic constants in VASP, 5 runs (98 to 102 atoms): 480 to 1,002 s each on 16 vCPUs (AMD EPYC, Intel Xeon).", "HSE06 levels in VASP, 3 runs (98 to 102 atoms): 56 to 70 s each on 16 vCPUs (AMD EPYC).", "r²SCAN optical spectrum in VASP, 3 runs (98 to 102 atoms): 173 to 295 s each on 16 vCPUs (AMD EPYC, Intel Xeon).", "r²SCAN response to a field in VASP, with no result, 2 runs: 41 to 3,750 s each on 16 vCPUs (AMD EPYC)."]}